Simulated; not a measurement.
{"formula": "BaCO3", "space_group": "Pnma", "property": "refractive index and optical absorption", "method": {"name": "r²SCAN by independent particles, moved to HSE06's gap, without excitons, local fields, phonons or spin–orbit coupling", "program": "dft", "known_error": "In our tests on 54 crystals with direct gaps over 1.2 eV, it missed the refractive index measured below the gap by 3% on average, while Abbe numbers were about a quarter too high, and absorption near the edge was often only half the measured."}, "notes": ["Local fields, which are strong in a molecule or a molecular ion, would lower the index most along its bonds, and can halve the birefringence, though they hardly changed a carbonate's.", "The onsets share the error of HSE06's gap. In our tests on 19 crystals other than halides to which it gave over 6 eV, HSE06 missed the measured gap, mostly an edge of absorption, by 0.65 eV on average, and was usually too narrow.", "The remaining notes are on the crystal's structure and ground state.", "The gap in r²SCAN is typically 20 to 30% too narrow, by our tests."], "values": {"refractive_index_at_long_wavelengths": 1.65, "electronic_permittivity": 2.72, "refractive_index_at_589_nm": 1.66, "refractive_index_at_589_nm_by_polarisation": {"along a": 1.56, "along b": 1.71, "along c": 1.71}, "birefringence_at_long_wavelengths": 0.145, "birefringence_at_589_nm": 0.152, "abbe_number": 65, "onset_of_direct_absorption_at_1_per_μm_eV": 7.22, "onset_above_band_gap_eV": 0.94, "onset_of_direct_absorption_at_10_per_μm_eV": 8.08, "direct_absorption_at_589_nm_per_μm": 0, "efficiency_of_an_ideal_solar_cell_0.5_μm_thick_by_direct_absorption_percent": 0.0}, "measured": ["The measured refractive index is 1.529, for visible light polarised along a (quoted on the web site rruff.geo.arizona.edu). In this crystal's measurements the axes have been renamed where needed, so that a, b and c should be those of about 6.43, 5.32 and 8.90 Å. The papers and the calculated cell may name them otherwise.", "The measured refractive index is 1.677, for visible light polarised along b (quoted on the web site rruff.geo.arizona.edu). In this crystal's measurements the axes have been renamed where needed, so that a, b and c should be those of about 6.43, 5.32 and 8.90 Å. The papers and the calculated cell may name them otherwise.", "The measured refractive index is 1.676, for visible light polarised along c (quoted on the web site rruff.geo.arizona.edu). In this crystal's measurements the axes have been renamed where needed, so that a, b and c should be those of about 6.43, 5.32 and 8.90 Å. The papers and the calculated cell may name them otherwise.", "An index that is measured with visible or near-infrared light lies above its long-wavelength limit, and the more so the nearer the light is to the gap.", "Measured: refractive index 1.6 (pigment).", "Measured: refractive index 1.6 (witherite, powder, pigment, direction-averaged).", "Measured: refractive index 1.62 (aragonite type, average over the principal directions).", "Measured: size of the birefringence 0.148 (witherite, at 589 nm, gamma minus alpha).", "Measured: size of the birefringence 0.148 (witherite, single crystal, at 589 nm)."], "structure": {"cell": {"a": 6.4, "b": 5.333, "c": 8.942}, "sites": [["Ba", "4c", 0.2456, 0.25, 0.0838], ["C", "4c", 0.0824, 0.25, 0.7438], ["O", "4c", 0.0896, 0.25, 0.5998], ["O", "8d", 0.0824, 0.0406, 0.8161]], "relaxed_in": "r²SCAN", "starting_structure": "a measured one from the Crystallography Open Database"}, "ground_state": {"method": "r²SCAN", "program": "dft", "energy_above_hull_meV_per_atom": 0, "magnetic_order": "none"}, "notes_on_the_results": {"notes": ["Every transition is moved up by 1.28 eV, which makes the least direct gap 6.28 eV, as in HSE06. That is also its band gap.", "The transition across r²SCAN's least direct gap, at Γ, is forbidden or nearly so: its Kane energy 2|p|²/m is under 0.01 eV. The first transition at that point whose mean Kane energy is 1 eV or more lies 1.76 eV higher.", "Direct absorption that is under 1 per μm, but can still matter in a thick piece, begins at the least direct gap of 6.28 eV.", "Some polarisation reaches 1 per μm at 6.60 eV, and at 7.90 eV all of them do, a spread of 1.30 eV. By axis, it is first reached at 7.90 eV along a, 6.60 eV along b and 7.36 eV along c.", "Up to 13 eV, the mean ε₂, smoothed, has peaks of 4.6 at 8.9 eV and 2.5 at 11.2 eV."]}, "run_times": {"this_property": ["HSE06 single point (20 atoms, 24 k-points): 28 s on 16 vCPUs (AMD EPYC).", "r²SCAN single point with independent-particle optics, 2 runs (20 atoms, 72 k-points): 21 s (1 k-point for the optics, 60 empty bands) and 10 min (84 empty bands) on 4 vCPUs (AMD EPYC).", "Together these used 49 vCPU-minutes."]}}